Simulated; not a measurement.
{"formula": "NbO(PO4)", "space_group": "Pnma", "property": "phonon spectrum", "method": {"name": "harmonic phonons by finite displacements in r²SCAN", "program": "Our DFT code for the forces and phonopy 4.13 for the dynamical matrices, with our own scripts for the force constants, their interpolation and the sums", "known_error": "In our tests of r²SCAN, 11 of 136 crystals with a measured structure had an imaginary mode, and in 7 crystals whose lowest mode was at 20i to 73i cm⁻¹, VASP's lay within 9 cm⁻¹ of it. Those tests had phonopy's usual interpolation, and not this one, which hasn't been tested against measurement. It's least sure for the softest sound waves, which it can make too stiff or too soft, above all in layers, chains or molecules."}, "notes": ["The force constants are from frozen waves at 8 distinct wavevectors, on a superlattice that is at least 10 Å across.", "The LO–TO splitting is from Born charges and ε∞ found by perturbation theory in our DFT code with r²SCAN.", "The optical frequencies at Γ are without the shift of the longitudinal modes.", "The zone's boundary is listed only where a wave doubles the cell.", "A negative frequency is an imaginary one.", "Wavevectors q are in the reciprocal axes of the conventional cell.", "The remaining notes are on the crystal's structure and ground state.", "The gap in r²SCAN is typically 20 to 30% too narrow, by our tests."], "caution": "Some of these results are doubtful; see the notes after them.", "structure": {"cell": {"a": 11.337, "b": 5.373, "c": 6.725}, "sites": [["Nb", "4c", 0.0624, 0.25, 0.1679], ["P", "4c", 0.3461, 0.25, 0.9726], ["O", "4a", 0, 0, 0], ["O", "4c", 0.2148, 0.25, 0.0286], ["O", "4c", 0.4179, 0.25, 0.1659], ["O", "8d", 0.1273, 0.5158, 0.3537]], "relaxed_in": "r²SCAN", "starting_structure": "a measured one from the Crystallography Open Database"}, "values": {"has_imaginary_modes": true, "most_imaginary_frequency_cm-1": -53, "most_imaginary_at": "q = (1/2, 0, 1/2)", "highest_frequency_cm-1": 1240, "optical_frequencies_at_gamma_cm-1": [-49, -31, 66, 66, 73, 101, 111, 114, 142, 142, 145, 147, 157, 176, 178, 192, 195, 204, 212, 217, 220, 220, 235, 248, 250, 256, 282, 285, 291, 292, 294, 296, 302, 323, 333, 334, 335, 352, 362, 364, 365, 378, 385, 407, 416, 418, 420, 424, 432, 516, 521, 575, 580, 581, 588, 588, 589, 590, 596, 599, 607, 614, 618, 766, 790, 970, 970, 980, 1001, 1006, 1023, 1026, 1027, 1029, 1088, 1096, 1102, 1120, 1164, 1186, 1219], "highest_longitudinal_frequency_at_gamma_cm-1": 1238, "frequencies_at_zone_boundary_cm-1": {"q = (1/2, 0, 1/2)": [-53, -53, 50, 50, 73, 73, 106, 106, 113, 113, 118, 118, 120, 120, 157, 157, 175, 175, 209, 209, 213, 213, 217, 217, 241, 241, 253, 253, 272, 272, 281, 281, 281, 281, 293, 293, 334, 334, 337, 337, 372, 372, 386, 386, 389, 389, 414, 414, 421, 421, 425, 425, 518, 518, 580, 580, 585, 585, 586, 586, 590, 590, 606, 606, 621, 621, 833, 833, 977, 977, 991, 991, 1023, 1023, 1029, 1029, 1091, 1091, 1095, 1095, 1137, 1137, 1237, 1237], "q = (0, 0, 1/2)": [-50, -50, 68, 68, 75, 75, 84, 84, 113, 113, 118, 118, 126, 126, 155, 155, 184, 184, 186, 186, 202, 202, 237, 237, 247, 247, 257, 257, 264, 264, 269, 269, 276, 276, 296, 296, 337, 337, 358, 358, 368, 368, 380, 380, 394, 394, 416, 416, 418, 418, 427, 427, 517, 517, 570, 570, 587, 587, 589, 589, 592, 592, 605, 605, 623, 623, 836, 836, 970, 970, 994, 994, 1023, 1023, 1029, 1029, 1092, 1092, 1098, 1098, 1135, 1135, 1237, 1237], "q = (1/2, 0, 0)": [-43, -43, 52, 52, 62, 62, 96, 96, 99, 99, 114, 114, 137, 137, 147, 147, 180, 180, 185, 185, 206, 206, 221, 221, 236, 236, 248, 248, 266, 266, 284, 284, 302, 302, 315, 315, 327, 327, 338, 338, 365, 365, 369, 369, 410, 410, 414, 414, 419, 419, 435, 435, 519, 519, 580, 580, 583, 583, 587, 587, 594, 594, 601, 601, 619, 619, 795, 795, 974, 974, 1004, 1004, 1024, 1024, 1028, 1028, 1091, 1091, 1111, 1111, 1159, 1159, 1221, 1221], "q = (0, 1/2, 1/2)": [61, 61, 80, 80, 90, 90, 105, 105, 132, 132, 149, 149, 166, 166, 191, 191, 202, 202, 217, 217, 223, 223, 226, 226, 235, 235, 259, 259, 277, 277, 279, 279, 301, 301, 304, 304, 320, 320, 323, 323, 338, 338, 365, 365, 399, 399, 400, 400, 412, 412, 416, 416, 576, 576, 582, 582, 588, 588, 594, 594, 612, 612, 619, 619, 702, 702, 713, 713, 970, 970, 994, 994, 1009, 1009, 1012, 1012, 1095, 1095, 1096, 1096, 1198, 1198, 1199, 1199], "q = (1/2, 1/2, 0)": [66, 66, 66, 66, 108, 108, 108, 108, 149, 149, 149, 149, 177, 177, 177, 177, 200, 200, 200, 200, 235, 235, 235, 235, 260, 260, 260, 260, 276, 276, 276, 276, 301, 301, 301, 301, 314, 314, 314, 314, 357, 357, 357, 357, 397, 397, 397, 397, 423, 423, 423, 423, 581, 581, 581, 581, 596, 596, 596, 596, 610, 610, 610, 610, 716, 716, 716, 716, 982, 982, 982, 982, 1010, 1010, 1010, 1010, 1097, 1097, 1097, 1097, 1202, 1202, 1202, 1202], "q = (0, 1/2, 0)": [71, 71, 79, 79, 103, 103, 119, 119, 146, 146, 158, 158, 161, 161, 172, 172, 188, 188, 212, 212, 233, 233, 236, 236, 247, 247, 259, 259, 284, 284, 284, 284, 293, 293, 308, 308, 311, 311, 332, 332, 348, 348, 354, 354, 385, 385, 404, 404, 423, 423, 427, 427, 577, 577, 584, 584, 596, 596, 598, 598, 607, 607, 611, 611, 700, 700, 736, 736, 969, 969, 996, 996, 1005, 1005, 1012, 1012, 1096, 1096, 1098, 1098, 1200, 1200, 1204, 1204], "q = (1/2, 1/2, 1/2)": [85, 85, 85, 85, 97, 97, 97, 97, 138, 138, 138, 138, 167, 167, 167, 167, 205, 205, 205, 205, 231, 231, 231, 231, 259, 259, 259, 259, 273, 273, 273, 273, 306, 306, 306, 306, 318, 318, 318, 318, 352, 352, 352, 352, 399, 399, 399, 399, 414, 414, 414, 414, 575, 575, 575, 575, 601, 601, 601, 601, 611, 611, 611, 611, 707, 707, 707, 707, 982, 982, 982, 982, 1011, 1011, 1011, 1011, 1095, 1095, 1095, 1095, 1198, 1198, 1198, 1198]}, "dispersion_cm-1": {"(ζ, 0, 0)": {"ζ = 0": [-49, -31, 0, 0, 0, 66, 66, 73, 101, 111, 114, 142, 142, 145, 147, 157, 176, 178, 192, 195, 204, 212, 220, 220, 222, 235, 248, 250, 256, 282, 285, 291, 294, 296, 302, 323, 333, 334, 335, 350, 362, 364, 365, 378, 385, 407, 415, 416, 420, 424, 432, 445, 516, 521, 575, 580, 581, 588, 588, 589, 590, 596, 599, 607, 614, 619, 790, 801, 970, 980, 1001, 1006, 1023, 1026, 1027, 1029, 1088, 1096, 1102, 1120, 1152, 1164, 1219, 1222], "ζ = 1/4*": [-47, -35, 29, 32, 63, 63, 77, 81, 90, 110, 114, 125, 139, 145, 148, 162, 173, 177, 182, 197, 205, 211, 217, 226, 235, 239, 240, 244, 255, 274, 289, 295, 297, 300, 308, 315, 323, 333, 339, 346, 363, 364, 365, 375, 397, 409, 414, 417, 418, 423, 432, 442, 517, 520, 576, 581, 583, 585, 587, 591, 592, 595, 596, 609, 614, 620, 791, 799, 971, 978, 1002, 1005, 1023, 1025, 1028, 1029, 1089, 1094, 1105, 1117, 1155, 1163, 1220, 1222], "ζ = 1/2": [-43, -43, 52, 52, 62, 62, 96, 96, 99, 99, 114, 114, 137, 137, 147, 147, 180, 180, 185, 185, 206, 206, 221, 221, 236, 236, 248, 248, 266, 266, 284, 284, 302, 302, 315, 315, 327, 327, 338, 338, 365, 365, 369, 369, 410, 410, 414, 414, 419, 419, 435, 435, 519, 519, 580, 580, 583, 583, 587, 587, 594, 594, 601, 601, 619, 619, 795, 795, 974, 974, 1004, 1004, 1024, 1024, 1028, 1028, 1091, 1091, 1111, 1111, 1159, 1159, 1221, 1221]}, "(0, ζ, 0)": {"ζ = 0": [-49, -31, 0, 0, 0, 66, 66, 73, 101, 111, 114, 142, 142, 147, 157, 176, 178, 192, 195, 199, 212, 217, 220, 220, 235, 248, 250, 256, 282, 285, 291, 292, 294, 296, 302, 323, 333, 334, 335, 352, 354, 362, 364, 365, 378, 385, 407, 416, 418, 420, 424, 432, 516, 575, 580, 580, 588, 588, 589, 590, 596, 599, 607, 614, 618, 706, 766, 790, 970, 970, 980, 1001, 1006, 1026, 1027, 1029, 1088, 1096, 1102, 1120, 1164, 1186, 1195, 1219], "ζ = 1/4*": [49, 49, 63, 74, 90, 91, 112, 115, 119, 124, 127, 149, 153, 153, 158, 161, 202, 206, 218, 219, 223, 224, 236, 239, 239, 242, 250, 256, 270, 277, 283, 287, 289, 293, 294, 310, 314, 322, 332, 339, 354, 359, 361, 370, 376, 400, 400, 407, 415, 421, 426, 435, 568, 575, 578, 579, 589, 593, 595, 599, 604, 605, 613, 613, 616, 713, 759, 761, 969, 971, 981, 1000, 1006, 1014, 1022, 1022, 1089, 1095, 1102, 1113, 1185, 1192, 1199, 1209], "ζ = 1/2": [71, 71, 79, 79, 103, 103, 119, 119, 146, 146, 158, 158, 161, 161, 172, 172, 188, 188, 212, 212, 233, 233, 236, 236, 247, 247, 259, 259, 284, 284, 284, 284, 293, 293, 308, 308, 311, 311, 332, 332, 348, 348, 354, 354, 385, 385, 404, 404, 423, 423, 427, 427, 577, 577, 584, 584, 596, 596, 598, 598, 607, 607, 611, 611, 700, 700, 736, 736, 969, 969, 996, 996, 1005, 1005, 1012, 1012, 1096, 1096, 1098, 1098, 1200, 1200, 1204, 1204]}, "(0, 0, ζ)": {"ζ = 0": [-49, -31, 0, 0, 0, 66, 66, 73, 101, 111, 114, 142, 142, 145, 147, 157, 176, 178, 192, 202, 204, 212, 217, 220, 221, 235, 250, 256, 277, 282, 291, 292, 294, 296, 302, 323, 333, 333, 335, 352, 362, 363, 364, 378, 385, 406, 407, 416, 418, 420, 427, 432, 516, 521, 575, 580, 581, 588, 589, 590, 592, 596, 601, 607, 614, 618, 766, 885, 970, 970, 1001, 1006, 1023, 1026, 1027, 1029, 1079, 1088, 1096, 1106, 1120, 1186, 1219, 1238], "ζ = 1/4*": [-45, -44, 25, 46, 54, 62, 92, 94, 110, 113, 119, 120, 125, 146, 152, 154, 169, 177, 180, 197, 206, 217, 223, 226, 244, 244, 248, 248, 276, 281, 284, 284, 287, 291, 296, 316, 316, 332, 332, 352, 365, 375, 376, 389, 389, 404, 411, 415, 415, 419, 423, 431, 516, 520, 570, 576, 583, 588, 589, 591, 593, 594, 598, 606, 622, 623, 792, 870, 967, 973, 996, 998, 1023, 1025, 1027, 1029, 1088, 1090, 1096, 1105, 1123, 1163, 1227, 1239], "ζ = 5/12*": [-51, -47, 49, 65, 71, 85, 86, 96, 99, 113, 113, 124, 127, 139, 155, 156, 166, 177, 187, 196, 203, 209, 233, 237, 241, 249, 251, 261, 264, 268, 270, 274, 276, 280, 296, 296, 335, 337, 345, 365, 367, 370, 379, 384, 390, 398, 415, 416, 417, 418, 424, 429, 517, 518, 569, 572, 585, 588, 588, 591, 592, 592, 603, 606, 622, 624, 822, 849, 968, 972, 994, 995, 1023, 1024, 1028, 1029, 1090, 1092, 1097, 1100, 1129, 1142, 1234, 1239], "ζ = 1/2": [-50, -50, 68, 68, 75, 75, 84, 84, 113, 113, 118, 118, 126, 126, 155, 155, 184, 184, 186, 186, 202, 202, 237, 237, 247, 247, 257, 257, 264, 264, 269, 269, 276, 276, 296, 296, 337, 337, 358, 358, 368, 368, 380, 380, 394, 394, 416, 416, 418, 418, 427, 427, 517, 517, 570, 570, 587, 587, 589, 589, 592, 592, 605, 605, 623, 623, 836, 836, 970, 970, 994, 994, 1023, 1023, 1029, 1029, 1092, 1092, 1098, 1098, 1135, 1135, 1237, 1237]}}, "density_of_states": {"bin_width_cm-1": 100, "percent_of_modes": [7, 14, 19, 14, 7, 10, 6, 2, 1, 5, 8, 4, 2], "percent_imaginary": 0.5}, "mean_frequency_cm-1": null, "zero_point_energy_meV_per_atom": null, "vibrational_entropy_J_per_K_mol_atoms": null, "isochoric_heat_capacity_J_per_K_mol_atoms": null}, "ground_state": {"method": "r²SCAN", "program": "our DFT code", "energy_above_hull_meV_per_atom": 0, "magnetic_order": "none"}, "notes_on_the_results": {"notes": ["For the interpolation, each force constant, apart from the dipoles' part, which is summed by Ewald's method, is shared among its pair's periodic images, with weights that fall as the seventh power of their distance, and the shares are then adjusted to meet Born and Huang's conditions of rotational invariance and zero stress. That leaves the modes at the superlattice's own wavevectors as they were calculated.", "There are imaginary modes at 4 of the 8 wavevectors that were calculated. The lowest calculated mode is 53i cm⁻¹ at q = (1/2, 0, 1/2). It has 97% of its kinetic energy on O. O moves furthest. So the crystal would distort at 0 K, unless zero-point motion prevents it. Heat can make such a structure stable, which harmonic phonons can't show.", "The sums over the modes don't count as values, since they need every mode to be real. With every imaginary mode, which is 0.5% of all, taken as a real one of the same size, the sums over the zone give a mean frequency of 475 cm⁻¹, a zero-point energy of 88.3 meV per atom, and at 298 K an entropy of 17.1 and a heat capacity of 16.6 J/(K·mol of atoms). The lowest gap in the spectrum runs from 445 to 516 cm⁻¹.", "The dispersion's lines are in the reciprocal axes of the conventional cell, and run from Γ up to the wave that doubles the primitive cell. A point with * is interpolated, which is least sure for the lowest branches, and can make a real mode imaginary, or an imaginary one real. At ζ = 0 the longitudinal modes have their shift for that direction."]}, "run_times": {"this_property": ["Our DFT code, r²SCAN single point (28 atoms, 48 k-points): 34 s on 4 vCPUs (AMD EPYC).", "Our DFT code, r²SCAN single point, 112 runs: from 13 s (28 atoms, 48 k-points) to 66 s (56 atoms, 24 k-points) on 16 vCPUs, summing to 50 min.", "Our DFT code, r²SCAN DFPT permittivity and Born charges with their ground state (28 atoms, 40 k-points, further k-points of its own for the field's response): 56 s on 16 vCPUs (AMD EPYC).", "phonopy, phonon spectrum and thermal properties from given force constants (28 atoms): 7 s on 4 vCPUs (AMD EPYC).", "phonopy, phonon spectrum and thermal properties from given force constants (28 atoms): 39 s on 1 vCPU (Intel Xeon).", "phonopy, phonon density of states from given force constants (28 atoms): 5 s on 1 vCPU (Intel Xeon).", "phonopy, phonon dispersion from given force constants (28 atoms): 1 s on 1 vCPU (Intel Xeon).", "Together these used 14 vCPU-hours."]}}